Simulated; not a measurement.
{"formula": "ScMnPd2", "space_group": "P4/mmm", "property": "magnetic ground state among collinear orders", "method": {"name": "r²SCAN", "program": "dft", "known_error": "On metals of V to Ni other than oxides and halides in our tests, it told rightly whether a magnet has a net moment or is an antiferromagnet in 82 of 96, made strong magnets' net moments 14% too large on average, and gave moments to 13 of 22 that have no magnetic order. Its competing phases and elements may have used any of our builds. Put on one zero, their energies agreed within 0.13 meV per atom in nine of ten, but about one magnetic run in fifty ended in another state."}, "notes": ["The moments are spins alone, and a site's is that within a sphere whose radius is about 0.4 of its atom's shortest bond.", "Plain r²SCAN's moments in the antiferromagnetic metals that we tested were about right where the measured ones are large, but 1 to 2 μB too high where those are about 2 μB or less. Plain r²SCAN also gives moments, small or large, to many metals that have no magnetic order."], "caution": "Some of these results are doubtful; see the notes after them.", "values": {"magnetic_order": "antiferromagnetic", "kind_of_order_is_decided_in_this_method": true, "net_moment_μB_per_formula_unit": 0.0, "site_moments_μB": {"Mn": [4.07, -4.07]}, "list_of_orders": [{"order": "the ground state's order (spins opposed in none of the Mn–Mn pairs at 3.57 Å and all at 4.25 Å)", "energy_meV_per_magnetic_atom": -17.7}, {"order": "parallel spins", "energy_meV_per_magnetic_atom": 0}, {"order": "spins opposed in none of the Mn–Mn pairs at 3.57 Å and half at 4.25 Å", "energy_meV_per_magnetic_atom": 10.0}, {"order": "spins opposed in half of the Mn–Mn pairs at 3.57 Å and none at 4.25 Å", "energy_meV_per_magnetic_atom": 36}, {"order": "spins opposed in all of the Mn–Mn pairs at 3.57 Å and none at 4.25 Å", "energy_meV_per_magnetic_atom": 103}]}, "structure": {"cell": {"a": 4.27, "c": 3.535}, "sites": [["Sc", "1a", 0, 0, 0], ["Mn", "1c", 0.5, 0.5, 0], ["Pd", "2e", 0, 0.5, 0.5]], "relaxed_in": "r²SCAN", "starting_structure": "a calculated one from the Alexandria database"}, "ground_state": {"method": "r²SCAN", "program": "dft", "energy_above_hull_meV_per_atom": 14}, "notes_on_the_results": {"notes": ["By their coarse meshes of k-points, the list's energies can be several meV off.", "Spins are parallel out to 3.53 Å, and opposed in all of the Mn–Mn pairs at 4.27 Å and in all at 5.54 Å. The spins form alternating (110) layers, 3.0 Å apart.", "This is the lowest state found from nine collinear starts. The list's distances and energies, per Mn, are from rougher runs with fewer k-points, on the structure relaxed from parallel spins. With the two compared states relaxed and with the full k-points, this state lies 11.1 meV per Mn below parallel spins. The list leaves out further states, from +76 up."]}}